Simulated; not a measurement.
{"property": "core-level binding energies and their shifts (XPS)", "surface": "Si(111), with one H on each top Si atom", "species": "CF2 (difluorocarbene), after a reaction on the surface. It has become CHF2 (with H from the slab, bonded to the surface's Si). Within the slab 1 Si–H bond opened.", "structure_from": "r²SCAN+rVV10 in our DFT code relaxed it, after a search with a learned potential. That search was for the whole adsorbate and met this product on the way, so other products may lie lower, and the barrier to it wasn't calculated. In that functional it lies at -2.75 eV from the clean slab and the free adsorbate.", "series": ["Core levels of the products of the adsorption of CFx on Si(111), with one H on each top Si atom, changing the number of F", "Core levels of the products of the adsorption of CF2 on the H-ended close-packed faces of group IV, changing the crystal", "Core levels of the products of the adsorption of CF2 on H-ended Si, changing the face", "Core levels of the products of the adsorption of CF2 on Si(111), changing how the surface is ended"], "slab": "The slab was cut from the bulk crystal, with 3 bilayers and an H-capped back. The lowest bilayer and its H are held. Here its cell has 54 Si, 18 H, C and 2 F in all, on 1.15 nm², which makes 0.87 of the added species per nm².", "definition": "A binding energy is the energy that takes one electron out of that atom's core shell, with the other electrons relaxed and the nuclei held, as in the main line of an X-ray photoelectron spectrum (XPS). It counts from the clean face's vacuum level, with the substrate's own lines held where they are on the clean face, as spectra are aligned in practice. A measured spectrum counts from the sample's Fermi level, and so lies several eV lower, so it's the distances between the lines here, the substrate's included, that compare with one. A shift is this line less the other, so that a positive one is a higher binding energy. Its initial-state part is the change in the depth of the shell's Kohn–Sham level without a hole, and its final-state part is the rest, which is negative where the hole is better screened. Satellites, multiplets and vibrations are left out.", "method": "Plane-wave PAW DFT in VASP 6.6.1, in r²SCAN, HSE06 and PBEsol, all on that one structure, with a cutoff of 450 eV, real-space projectors, Gaussian smearing of 0.05 eV, a shifted 2×2 mesh, and the Coulomb kernel cut off across the vacuum. The PAW files are Si_GW, H, C and F. Each energy is the difference of two self-consistent total energies, with and without the hole (ΔSCF). The hole is spherical and has no spin, and the rest of the core is frozen. The runs have no spin. The electron leaves the slab. Our own classical correction turns the thin slab, with a hole in every cell, into a thick solid with one hole. It treats the hole as a charge in a layered dielectric (after Komsa and Pasquarello, Phys. Rev. Lett. 110, 095505, 2013), whose permittivity is the slab's own answer to a field in r²SCAN. With a hole the bands' fillings are held, with few or no empty bands, so VASP's warnings of too few bands and of their order are expected. The energy is minimised until a step gains under 3 meV, or for at most 16 steps (twice, if those still gain over 30), in PBEsol from the ground state's orbitals, and then in each other functional from the last one's. That aims at the state which grows out of the ground state, though where the hole pulls an empty level down, electrons can drift into it. HSE06 took one point of that mesh, plus r²SCAN's change from there to the whole mesh. Charges are Bader's, from critic2, and count the hole's own. They're only a rough guide to a shift, since a hole makes its atom's basin swell, and the border between two atoms of one element moves easily. So a species' gain of Bader electrons overstates what the hole draws from the slab, most of all where its atom is bonded to the surface. A bond here is a distance within about 0.4 Å of the sum of two covalent radii.", "scale": "The calculation gives only differences, so each functional is made to match one measured line of each element, which no shift depends on: C 1s at 290.84 eV in CH4 gas (as given by Wang and Chong, 2025); F 1s at 694.31 eV in HF gas (as given by Beach, 1985); Si 2p3/2 at 107.1 eV in SiH4 gas (our estimate from the 107.3 eV that Ozaki et al., 2016 give for Si 2p, which we take for the doublet's centre).", "known_errors": "Our lab check was on bare and ended faces of Si, Ge, diamond and SiC, small organic molecules on Si and Ge, and bare III–V faces. r²SCAN missed 31 measured shifts between two lines of one element in one sample by 0.12 eV on average, or 25% of their mean size (HSE06 by 0.12 eV and PBEsol by 0.14 eV), and by 0.6 at most, and had the right sign in 24 of the 25 of 0.2 eV or more. It missed 6 distances between lines of unlike elements by 0.17 eV on average, or 0.06% (HSE06 by 0.16 eV and PBEsol by 0.24 eV), and by 0.3 at most. In a change of those from one species or surface to another it missed by 0.23 eV, or 25% of the changes' mean size. That met our own marks. On the molecules by which we chose the PAW files, r²SCAN's shifts differed on average from those of all-electron PySCF, whose whole core relaxes, by 0.05 eV for C (1%; 10 molecules; 0.03 eV in the final-state part alone), 0.03 eV for F (3%; 8 molecules; 0.01 eV in the final-state part alone) and 0.18 eV for Si (7%; 6 molecules; 0.11 eV in the final-state part alone). In tests on a few insulators and semiconductors, a line moved by 0.03 eV on average and 0.16 at most with the holes twice as far apart, at the same coverage (21 holes, in PBEsol); by 0.03 eV on average and 0.10 at most with a thicker slab (9 holes, in PBEsol); by 0.01 eV on average and 0.08 at most with a finer k-mesh (15 holes, in PBEsol); by 0.03 eV on average and 0.13 at most with a cutoff of 600 eV and exact projectors (9 holes, in r²SCAN). No shift of a surface species from a free molecule was checked against measurements, and such a one also has the error of the face's vacuum level. The lines are for this coverage, and include the field of the species in the other cells. In three PBEsol tests outside metals, a quarter of the coverage moved a line by 0.14 to 0.37 eV, or 14 to 27% of the species' change to the vacuum level. A line also depends on its structure: bonds 0.02 Å shorter moved one molecule's Hf 4f by 0.22 eV.", "substrate": {"about": "Its own lines are of a hole on one atom near the clean slab's middle, which is only 4 Å under its outermost atoms, moved by their initial-state shifts to the mean of that element's atoms there.", "binding_energy_eV": {"Si 2p3/2": {"r²SCAN": 103.99, "HSE06": 104.06, "PBEsol": 104.13}}, "electronic_permittivity_in_the_slab's_middle_in_r²SCAN": 10.6, "change_of_the_vacuum_level_from_the_clean_face's_in_r²SCAN_eV": 0.2}, "lines": [{"line": "C 1s", "atom": "C1", "which_is": "C in CHF2, bonded to H and 2 F, and to Si of the surface", "atoms_like_it_with_itself": 1, "bond_lengths_ang": {"H": [1.1], "F": [1.38, 1.38], "surface Si": [1.94]}, "height_over_the_clean_face's_outermost_heavy_atom_ang": 1.9, "binding_energy_eV": {"r²SCAN": 293.06, "HSE06": 293.17, "PBEsol": 292.97}, "shifts": [{"from": "free CF2's C bonded to 2 F", "eV": {"r²SCAN": -5.14, "HSE06": -5.39, "PBEsol": -5.14}, "initial-state_part_in_r²SCAN_eV": -1.42, "final-state_part_in_r²SCAN_eV": -3.72}], "in_r²SCAN": {"bader_charge_without_and_with_the_hole_e": [0.54, 0.0], "species'_gain_of_bader_electrons_with_the_hole": 0.32, "correction_for_the_hole's_images_already_included_eV": 2.6}}, {"line": "F 1s", "atom": "F2", "which_is": "F in CHF2, bonded to C", "atoms_like_it_with_itself": 2, "bond_lengths_ang": {"C": [1.38]}, "height_over_the_clean_face's_outermost_heavy_atom_ang": 2.4, "binding_energy_eV": {"r²SCAN": 691.25, "HSE06": 691.21, "PBEsol": 691.25}, "shifts": [{"from": "free CF2's F bonded to C", "eV": {"r²SCAN": -4.24, "HSE06": -4.26, "PBEsol": -4.28}, "initial-state_part_in_r²SCAN_eV": -1.93, "final-state_part_in_r²SCAN_eV": -2.31}], "in_r²SCAN": {"bader_charge_without_and_with_the_hole_e": [-0.67, 0.05], "species'_gain_of_bader_electrons_with_the_hole": 0.25, "correction_for_the_hole's_images_already_included_eV": 2.73}}, {"line": "Si 2p3/2", "atom": "Si3", "which_is": "surface Si bonded to 3 Si, and to C of the species", "atoms_like_it_with_itself": 1, "bond_lengths_ang": {"Si": [2.34, 2.34, 2.34], "species C": [1.94]}, "height_over_the_clean_face's_outermost_heavy_atom_ang": -0.1, "binding_energy_eV": {"r²SCAN": 104.24, "HSE06": 104.33, "PBEsol": 104.34}, "shifts": [{"from": "the substrate's own line", "eV": {"r²SCAN": 0.25, "HSE06": 0.27, "PBEsol": 0.21}, "initial-state_part_in_r²SCAN_eV": 0.01, "final-state_part_in_r²SCAN_eV": 0.24}], "in_r²SCAN": {"bader_charge_without_and_with_the_hole_e": [0.52, -0.78], "correction_for_the_hole's_images_already_included_eV": 2.34}}], "agreement_of_the_functionals": {"shifts_whose_sign_they_agree_on": 3, "shifts_whose_sign_they_disagree_on": 0, "their_mean_span": "0.12 eV, or 4% of the shifts' mean size"}, "clean_face's_top_atoms'_binding_energies_in_r²SCAN_eV": ["Si bonded to H and 3 Si, 0.0 Å deep: 104.18", "Si bonded to 4 Si, 0.8 Å deep: 104.00"], "structure": {"about": "In Å, with z along the outward normal. The atoms with lines are numbered, and the rest of the species and the slab's nearest atoms follow.", "cell_ang": [[11.531, 0.0, 0.0], [-5.766, 9.986, 0.0], [0.0, 0.0, 21.0]], "atoms": ["C1 0.00 0.00 0.00", "F2 1.13 -0.62 0.47", "Si3 0.00 0.00 -1.94", "H -0.86 -0.49 0.47", "F 0.04 1.29 0.47", "Si 1.94 1.12 -2.64", "Si -1.93 1.12 -2.65", "Si 0.01 -2.23 -2.65", "H 1.95 3.34 -0.38", "H 3.87 0.01 -0.38", "H -1.94 3.34 -0.38", "H 1.92 -3.35 -0.38", "H -3.84 0.00 -0.39", "H -1.92 -3.33 -0.39"]}, "run_times": ["the ground state of a slab in VASP, in PBEsol and then r²SCAN, with its answer to a field (75 atoms): 399 s on 16 vCPUs (AMD EPYC).", "the ground state of a slab in VASP, in PBEsol and then r²SCAN and then HSE06 (75 atoms): 538 s on 16 vCPUs (AMD EPYC).", "a core hole of a slab in VASP, in PBEsol and then r²SCAN, 3 runs (75 atoms): 220 to 365 s each on 16 vCPUs (AMD EPYC, Intel Xeon).", "a core hole of a slab in VASP, in PBEsol and then r²SCAN and then HSE06, 3 runs (75 atoms): 289 to 321 s each on 16 vCPUs (AMD EPYC)."]}